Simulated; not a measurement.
{"formula": "Pb2Se5", "space_group": "P1", "property": "lattice thermal conductivity", "of": {"temperature_K": 300}, "method": {"name": "the phonons' Boltzmann equation with three-phonon, four-phonon and isotope scattering, and wave-like tunnelling between branches, on forces from r²SCAN+rVV10", "program": "The DFT code, phono3py 4.13 and FourPhonon 1.3, with our own scripts for the force constants", "known_error": "In our tests near 300 K, some in PBEsol, crystals that were too anharmonic for this method or had imaginary modes came out at 0.3 to 4 times the measured value."}, "notes": ["An element's sites are numbered in the order in which the structure lists them.", "Wavevectors q are in the reciprocal axes of the conventional cell.", "The vibrations are calculated without spin–orbit coupling, which can shift them with such heavy atoms.", "The remaining notes are on the crystal's structure and ground state.", "The ground state's two gaps alone don't show whether spin–orbit coupling has inverted the bands.", "Without spin–orbit coupling, the gap in r²SCAN+rVV10 of a compound of Pb, Bi or Po can be far wider than the real one, as it is in PbTe and Bi₂Te₃."], "caution": "Some of these results are doubtful; see the notes after them.", "structure": {"cell": {"a": 5.412, "b": 6.06, "c": 6.213, "alpha": 95.35, "beta": 94.67, "gamma": 106.42}, "sites": [["Pb", "1a", 0, 0, 0], ["Pb", "1a", 0.2205, 0.483, 0.4666], ["Se", "1a", -0.0156, -0.0627, 0.4948], ["Se", "1a", 0.1411, 0.5626, 0.99], ["Se", "1a", 0.5566, 0.5569, 0.8929], ["Se", "1a", 0.5732, 0.246, 0.2475], ["Se", "1a", 0.5778, 1.0054, 0.5402]], "relaxed_in": "r²SCAN+rVV10", "starting_structure": "a calculated one from the Alexandria database"}, "values": {"conductivity_W_per_m_K": null}, "ground_state": {"method": "r²SCAN+rVV10", "program": "dft", "energy_above_hull_meV_per_atom": 88, "magnetic_order": "none"}, "notes_on_the_results": {"notes": ["The conductivity isn't settled, since at 300 K the calculated widths of its phonons are on average 9.7% of their frequencies, and we trust this perturbation theory only up to 8%. The fitted force constants give no imaginary phonon.", "The solution itself came to 0.49 W/(m K), as a mean over directions. That and the figures below may be far off, and count as no values. In our tests, crystals that were too anharmonic mostly came out at 0.4 to 0.9 times their measured conductivities, but CuI at 4 times. The force constants were fitted to the forces in 296 randomly displaced supercells, with Born charges found by perturbation theory with r²SCAN.", "By direction, the solution came to 0.49 W/(m K) along a, 0.46 along b and 0.57 along c, and its principal values are 0.37, 0.51 and 0.59. The lowest lies 28° from the normal to a and c.", "The heat capacity is 1.46 MJ/(m³ K). In displacements as large as classical thermal motion's, the cubic forces are 26% of the harmonic ones. The strongest bonds set that figure, which says little of a loosely held atom. Over all the modes, most of which carry little heat, the phonons' widths are on average 9.7% of their frequencies. Four-phonon collisions make 16% of the scattering of those that carry the heat.", "Half of the heat is carried by phonons below 23 cm⁻¹, and nine tenths below 100, in a spectrum that reaches 260 and whose widest gap runs from 155 to 202. Half is carried by free paths of over 7.3 nm, in modes that hold 0.76% of the heat capacity. Half is carried by phonons that are faster than 1.3 km/s, and half by those that live longer than 4.8 ps. These medians follow whichever modes still carry the heat, so more scattering can raise them.", "By frequency, in steps of 25 cm⁻¹ from zero, the shares of the heat are 54, 22, 9, 5, 3, 2, 0, 0, 0 and 4%, with 1% above 250. By branch, counted from the lowest at each wavevector, the first 6 carry 28, 20, 20, 4, 5 and 2%, and the other 15 together 21%.", "These are the 8 modes with the largest shares of the heat on this mesh of 1,573 wavevectors, each with its number of equivalent wavevectors, its frequency, speed and lifetime, and their joint share: branch 1 at q = (0, 0, 1/11), ×2, 3 cm⁻¹, 2.4 km/s, 74 ps, 6.3%; branch 3 at q = (1/13, 0, 0), ×2, 15 cm⁻¹, 2.9 km/s, 18 ps, 2.2%; branch 1 at q = (1/13, 0, 0), ×2, 6 cm⁻¹, 1.5 km/s, 54 ps, 1.9%; branch 3 at q = (0, 1/11, 0), ×2, 16 cm⁻¹, 2.9 km/s, 14 ps, 1.9%; branch 3 at q = (1/13, −1/11, 0), ×2, 18 cm⁻¹, 2.8 km/s, 13 ps, 1.7%; branch 2 at q = (0, 0, 1/11), ×2, 9 cm⁻¹, 1.4 km/s, 57 ps, 1.6%; branch 2 at q = (1/13, 0, 0), ×2, 8 cm⁻¹, 1.5 km/s, 44 ps, 1.4%; branch 2 at q = (0, 1/11, 0), ×2, 8 cm⁻¹, 1.4 km/s, 42 ps, 1.3%. The modes nearest Γ also stand for the longer waves that the mesh misses, so their shares, and those of the lowest frequencies, depend on the mesh. The four-phonon rates are sampled at random, so the lifetime and share of a mode that is scattered mostly that way can be far off.", "It would be 17% higher without four-phonon scattering, 1% higher with one isotope of each element, and 2% lower by relaxation times, which treat every collision as resisting the flow. Tunnelling between modes gives 34% of it, or 0.16 W/(m K), which is left out of the shares of the heat above. Our own correction for the longest sound waves, which phono3py's mesh samples poorly, gives 9% of the conductivity. In grains of 100 nm, whose walls scatter every phonon, it is 0.43 W/(m K), or 88% as much. That includes 0.16 W/(m K) of tunnelling, which was calculated again with the walls' scattering added to the modes' widths. Of the heat in those grains, tunnelling aside, half is carried below 28 cm⁻¹ and nine tenths below 112, and the lowest three branches carry 63%. With tunnelling, the conductivity within such a grain is 0.44 W/(m K) along a, 0.41 along b and 0.50 along c. Tunnelling isn't calculated again for the mean values without four-phonon scattering and with one isotope of each element, but is held at 0.16 W/(m K).", "By the fitted force constants, the lowest optical mode at Γ is 32 cm⁻¹, with 80% of its kinetic energy on Pb (47% on Pb1 and 34% on Pb2) and 20% on Se; and the lowest mode of the waves that double the cell, at q = (0, 1/2, 0), is 24 cm⁻¹, with 80% of its kinetic energy on Pb (58% on Pb1 and 22% on Pb2) and 20% on Se. Under 40 cm⁻¹ the fit can be off by tens of cm⁻¹, and can hide a weak instability. A mode can be low because its atoms are heavy, so these shares needn't show which atom is held most loosely.", "At 300 K its phonons are strongly damped. Heat then also shifts their frequencies, which is left out, and can change the value by a third or more.", "A separate calculation of its harmonic spectrum, by frozen waves, found no imaginary mode at its own wavevectors.", "The remaining notes are on the crystal's structure and ground state.", "The crystal's relaxation moved far from the starting structure."]}, "run_times": {"this_property": ["Drawing of randomly displaced supercells: 2 s on 4 vCPUs (AMD EPYC).", "r²SCAN+rVV10 single point, 298 runs: from 8 s (21 atoms, 30 k-points) to 38 s (21 atoms, 36 k-points) on 16 vCPUs, summing to 91 min.", "r²SCAN+rVV10 single point, 2 runs (21 atoms, 2×2×2 k-mesh): 13 to 14 s each on 4 vCPUs (AMD EPYC).", "r²SCAN DFPT permittivity and Born charges with their ground state (7 atoms, 210 k-points, 441-point k-mesh for the density and further k-points of its own for the field's response): 3.1 min on 16 vCPUs (AMD EPYC).", "phono3py and FourPhonon, phonon Boltzmann transport with three-phonon scattering and randomly sampled four-phonon processes, after a fit of force constants to given forces (7 atoms, 1,573 three-phonon q-points): 13 min on 16 vCPUs (AMD EPYC).", "Together these used 29 vCPU-hours."]}}